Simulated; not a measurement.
{"formula": "Cu2ZnSnSe4", "space_group": "I-42m", "property": "the optical frequencies, with the atoms that move in each", "method": {"name": "lattice dynamics at Γ, starting from the crystal as relaxed in revPBE+D3", "program": "our DFT code", "run_in": "revPBE+D3", "as_run": ["Our DFT code calculated the vibrations at Γ by perturbation theory in revPBE+D3, for the relaxed crystal."], "in_general": "The harmonic frequencies at the zone centre of the primitive cell are calculated in the ground state's own method and magnetic order, for a metal or an insulator. They leave out the longitudinal shift, anharmonicity and the rest of the zone, so they can't show that a crystal is stable. Against 15 or more crystals' measurements, r²SCAN's and HSE06's highest frequency was typically 2 or 3% off, more if soft. Our DFT code gives the force constants, or VASP the forces on displaced atoms, from which our own scripts take them. The scripts impose the crystal's symmetry and the acoustic sum rule, and find the modes."}, "notes": ["Our DFT code calculated the vibrations at Γ by perturbation theory in revPBE+D3, for the relaxed crystal."], "structure": {"cell": {"a": 5.645, "c": 11.315}, "sites": [["Cu", "4d", 0, 0.5, 0.25], ["Zn", "2a", 0, 0, 0], ["Sn", "2b", 0, 0, 0.5], ["Se", "8i", 0.2397, 0.2397, 0.1353]], "relaxed_in": "revPBE+D3", "starting_structure": "a calculated one from the Materials Project"}, "values": {"lowest_optical_vibration_at_Γ_in_cm⁻¹": 47, "highest_vibration_at_Γ_without_the_longitudinal_shift_in_cm⁻¹": 235}, "notes_on_the_results": {"notes": ["Optical vibrations at Γ in cm⁻¹, each with the element that has the largest share of its kinetic energy: 47 (×2, 40% Se), 58 (69% Cu), 73 (35% Se), 78 (×2, 40% Se), 159 (79% Cu), 163 (×2, 60% Cu), 179 (100% Se), 185 (100% Se), 193 (100% Se), 199 (×2, 48% Se), 214 (×2, 60% Se), 220 (69% Se), 224 (×2, 61% Se), 229 (39% Zn), 235 (66% Se).", "Each element's frequency in cm⁻¹, if one of its atoms moved in every primitive cell, all in step, with the other atoms held, as a root mean square over sites and directions: Cu 145, Zn 159, Sn 155 and Se 173. The root mean square of all the frequencies at Γ, with the three acoustic ones as zero, is 163 cm⁻¹."], "on_the_method": {"caveats": ["This is the stannite ordering. Neutron studies find the kesterite ordering, with Cu and Zn partly mixed."]}}, "run_times": {"this_calculation": ["Our DFT code, revPBE+D3 DFPT Γ-point phonons with their ground state (8 atoms, 600 k-points): 3.6 min on 16 vCPUs (AMD EPYC)."]}}